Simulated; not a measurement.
{"formula": "CsNiS", "space_group": "C2/m", "property": "Bader charges", "method": {"name": "r²SCAN+rVV10, with Bader's analysis of the density", "program": "our DFT code", "known_error": "In our tests on over 100 crystals, our DFT code's and VASP's mean charges of an element differed by 0.01 e in the median, and by about 0.3 e at most, in perchlorates, where our DFT code's match a calculation with all the electrons."}, "notes": ["A Bader charge is not an oxidation state: in a salt it's usually smaller, and in an alloy it also counts how the atoms share the space.", "Our own script averages the atoms' charges, and gives any maximum of the density on a bond between two like atoms of a non-metal or metalloid to those atoms.", "Electrons between the atoms, as in an electride, count as an atom's unless the density has a maximum there."], "structure": {"cell": {"a": 12.991, "b": 3.922, "c": 6.399, "beta": 106.96}, "sites": [["Cs", "4i", 0.0964, 0, 0.3071], ["Ni", "4i", 0.2081, 0, 0.8996], ["S", "4i", 0.3561, 0, 0.188]], "relaxed_in": "r²SCAN+rVV10", "starting_structure": "a calculated one from the Alexandria database"}, "values": {"mean_charges_e": {"Cs": 0.74, "Ni": 0.25, "S": -0.99}, "mean_basin_volumes_Å3": {"Cs": 35.5, "Ni": 14.9, "S": 27.6}}, "ground_state": {"method": "r²SCAN+rVV10", "program": "our DFT code", "energy_above_hull_meV_per_atom": 46, "magnetic_order": "none"}, "run_times": {"this_property": ["Our DFT code, r²SCAN+rVV10 single point with Bader charges (6 atoms, 600 k-points): 25 s on 16 vCPUs (Intel Xeon)."]}}